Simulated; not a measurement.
{"formula": "Ba2PdF6", "space_group": "Cmce", "property": "surface energy and band edges", "of": {"face": "(1 1 0)", "termination": "F, with Ba at 0.47 Å, F at 0.96 Å and PdF2 at 1.40 Å beneath it as cut"}, "method": {"name": "r²SCAN on a slab", "program": "dft"}, "notes": ["The cut parts a slightly buckled plane of atoms, and a face that ends in the whole plane can have very different values.", "The cut breaks 14.2 Ba–F (2.65 to 2.69 Å) bonds per nm², for the two new faces together.", "The slab is bare and stoichiometric. A learned potential (PET-OMat) chose its cut and starting positions, from which r²SCAN relaxed it.", "The remaining notes are on the crystal's structure and ground state.", "In our tests on compounds of Rh, Ir, Pd, Pt or Au with oxygen or a halogen, the gap in r²SCAN was typically 30 to 50% narrower than HSE06's, which may itself be too wide."], "caution": "Some of these results are doubtful; see the notes after them.", "structure": {"cell": {"a": 17.09, "b": 6.199, "c": 6.193}, "sites": [["Ba", "8d", 0.3396, 0, 0], ["Pd", "4a", 0, 0, 0], ["F", "8e", 0.25, 0.244, 0.25], ["F", "16g", 0.0825, 0.1581, 0.8416]], "relaxed_in": "r²SCAN", "starting_structure": "a measured one from the Crystallography Open Database", "slab": {"atoms": 36, "thickness_A": 11.7, "surface_cell": {"a": 6.19, "b": 9.09, "gamma": 90.0}}}, "values": {"surface_energy_J_per_m2": null, "ionisation_energy_eV": null, "electron_affinity_eV": null}, "ground_state": {"method": "r²SCAN", "program": "dft", "energy_above_hull_meV_per_atom": 0, "magnetic_order": "none"}, "notes_on_the_results": {"notes": ["More than 3.5 Å below the face, neighbouring atoms move 1.0 Å against each other as the slab relaxes, so it may no longer be a piece of this crystal. So its figures are unreliable, and none is given as a value."], "on_the_method": {"known_error": "None applies, since it gives no value."}}, "run_times": {"this_property": ["The learned potential PET-OMat, first guess at the structure, which DFT may not use (18 atoms): 9 s on 4 vCPUs (Intel Xeon).", "The learned potential PET-OMat, screening and relaxations of candidate slabs, 3 runs (at most 128 atoms): from 65 s (1 face) to 6.0 min (13 faces) on 16 vCPUs (Intel Xeon), summing to 8.4 min.", "r²SCAN relaxation in a fixed cell, 4 runs (cell with vacuum): from 19 s (36 atoms, 9 k-points, 5 steps) to 68 s (72 atoms, 3 k-points, 12 steps) on 16 vCPUs (AMD EPYC), summing to 2.9 min.", "r²SCAN single point, 5 runs: from 17 s (18 atoms, 72 k-points) to 52 s (72 atoms, 8 k-points, cell with vacuum) on 16 vCPUs (AMD EPYC), summing to 2.6 min.", "r²SCAN single point, 3 runs: from 16 s (18 atoms, 48 k-points) to 27 s (36 atoms, 4 k-points, cell with vacuum) on 4 vCPUs (AMD EPYC), summing to 61 s.", "r²SCAN single point with band energies (54 atoms, 16 k-points, bands at 16 k-points, cell with vacuum): 55 s on 16 vCPUs (AMD EPYC).", "r²SCAN single point with band energies, 2 runs (18 atoms, bands at 1 k-point): 12 s (24 k-points) and 13 s (36 k-points) on 4 vCPUs (AMD EPYC).", "HSE06 single point with band energies (18 atoms, 36 k-points, bands at 1 k-point): 22 s on 16 vCPUs (AMD EPYC).", "HSE06 single point (36 atoms, 4 k-points, cell with vacuum): 4.4 min on 16 vCPUs (AMD EPYC).", "Together these used 5.3 vCPU-hours.", "These runs were for 3 cuts of its faces together."]}}